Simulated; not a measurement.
{"formula": "Sc3Mg2Pd3", "space_group": "Immm", "property": "Bader charges", "method": {"name": "r²SCAN, with Bader's analysis of the density", "program": "our DFT code", "known_error": "In our tests on over 100 crystals, our DFT code's and VASP's mean charges of an element differed by 0.01 e in the median, and by about 0.3 e at most, in perchlorates, where our DFT code's match a calculation with all the electrons."}, "notes": ["Sites are numbered by element in the order of the structure's list, and are given only where an element's atoms differ by 0.05 e or more.", "A Bader charge is not an oxidation state: in a salt it's usually smaller, and in an alloy it also counts how the atoms share the space.", "Our own script averages the atoms' charges, and gives any maximum of the density on a bond between two like atoms of a non-metal or metalloid to those atoms.", "Electrons between the atoms, as in an electride, count as an atom's unless the density has a maximum there."], "values": {"mean_charges_e": {"Sc": 1.54, "Mg": 0.6, "Pd": -1.93}, "charges_of_unlike_sites_e": {"Sc1": 1.61, "Sc2": 1.5, "Pd1": -1.58, "Pd2": -2.11}, "mean_basin_volumes_Å3": {"Sc": 11.8, "Mg": 15.6, "Pd": 28.3}}, "structure": {"cell": {"a": 3.251, "b": 4.731, "c": 19.712}, "sites": [["Sc", "2a", 0, 0, 0], ["Sc", "4j", 0.5, 0, 0.3824], ["Mg", "4i", 0, 0, 0.228], ["Pd", "2c", 0.5, 0.5, 0], ["Pd", "4j", 0.5, 0, 0.1139]], "relaxed_in": "r²SCAN", "starting_structure": "a calculated one from the Alexandria database"}, "ground_state": {"method": "r²SCAN", "program": "our DFT code", "energy_above_hull_meV_per_atom": 36, "magnetic_order": "none"}, "notes_on_the_results": {"notes": ["The remaining notes are on the crystal's structure and ground state.", "Another structure of this formula, one from Alexandria in space group P6_3/mcm, lies 34 meV per atom below the crystal."]}, "run_times": {"this_property": ["Our DFT code, r²SCAN single point with Bader charges (8 atoms, 640 k-points): 68 s on 4 vCPUs (Intel Xeon)."]}}